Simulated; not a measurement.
{"formula": "AgZr(BO3)2", "space_group": "C2/c", "property": "band gap and magnetic moments under pressure", "method": {"name": "r²SCAN, from cells of slightly less and more volume with the shape and atoms relaxed, at 0 K", "program": "dft", "known_error": "In our tests of r²SCAN on nine mostly stiff crystals without moments, the gap's dE/d ln V was on average 1.0 eV from the measured one and its dE/dP 7 meV per GPa, though a soft crystal's error per GPa can be many times that, and those tests say nothing of a magnet's slopes."}, "notes": ["The remaining notes are on the crystal's structure and ground state.", "r²SCAN can choose the wrong magnetic order, or give one to a crystal that really has none."], "caution": "Some of these results are doubtful; see the notes after them.", "values": {"gap_slope_with_pressure_meV_per_GPa": -1.7, "gap_slope_with_log_volume_eV": 0.22, "least_direct_gap_slope_with_log_volume_eV": -0.08, "log_moment_slope_with_log_volume": 0.11, "hydrostatic_bulk_modulus_GPa": 130}, "structure": {"cell": {"a": 7.271, "b": 9.867, "c": 6.544, "beta": 109.5}, "sites": [["Ag", "4e", 0, 0.0907, 0.25], ["Zr", "4e", 0, 0.5671, 0.25], ["B", "8f", 0.2429, 0.3398, 0.2551], ["O", "8f", 0.0884, 0.3972, 0.0919], ["O", "8f", 0.1759, 0.0673, 0.5843], ["O", "8f", 0.2091, 0.2919, 0.7543]], "relaxed_in": "r²SCAN", "starting_structure": "a calculated one from the Alexandria database"}, "ground_state": {"method": "r²SCAN", "program": "dft", "energy_above_hull_meV_per_atom": 94, "band_gap_eV": 0.55, "magnetic_order": "antiferromagnetic"}, "notes_on_the_results": {"notes": ["With 2% less and more volume (steps of 0.02 in ln V), and the shape and atoms relaxed, in the same magnetic order, the pressure changes by +2.75 and −2.45 GPa, which is a bulk modulus of 130 GPa. Each 1% of volume changes a by 0.70%, b by 0.09% and c by 0.31%, and the angles too.", "The r²SCAN gap changes by −6 meV when squeezed and by +3 meV when stretched, so dE/d ln V is 0.22 eV and dE/dP is −1.7 meV per GPa. The two sides differ, so that slope is rough.", "The least direct gap changes by −1 meV when squeezed and by −4 meV when stretched, so its dE/d ln V is −0.08 eV and its dE/dP is 0.6 meV per GPa. The two sides differ, so that slope is rough.", "The integral of the spin density's size, which is 0.08 μB per atom, changes by −0.34% when squeezed and by +0.11% when stretched, so d ln m/d ln V is 0.11.", "Its elastic constants didn't settle whether the structure is mechanically stable, and these results are for it with its symmetry kept.", "A slope of under 1 eV in the volume is within the method's error, so even its sign is unsure.", "The remaining notes are on the crystal's structure and ground state.", "Without a U, the gap in r²SCAN of a compound with moments on an open d shell can be several times too narrow."]}, "run_times": {"this_property": ["r²SCAN relaxation in a fixed cell, 7 runs (40 atoms, 90 k-points, spin-polarised): from 47 s (3 steps) to 2.0 min (6 steps) on 16 vCPUs (Intel Xeon), summing to 10 min.", "r²SCAN single point with band energies, 3 runs (40 atoms, 90 k-points, spin-polarised): from 33 s (bands at 39 k-points) to 55 s (bands at 37 k-points) on 16 vCPUs (Intel Xeon), summing to 2.1 min.", "Together these used 3.4 vCPU-hours."]}}